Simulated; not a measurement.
{"formula": "MgInAl", "space_group": "C2/m", "property": "relaxed structure and formation energy", "method": {"name": "r²SCAN", "program": "dft", "known_error": "On alloys and other crystals with few anions or none in our tests, it missed measured formation enthalpies by 0.05 eV per atom and volumes by 1.5% on average. Its competing phases and elements may have used any of our builds. Put on one zero, their energies agreed within 0.13 meV per atom in nine of ten, but about one magnetic run in fifty ended in another state."}, "notes": ["A learned potential took the relaxation's first steps, and DFT finished it. No distortion of lower symmetry was looked for, except any that an order of spins or orbitals brings, so the crystal may be unstable against one.", "The hull is built from a list of measured and predicted phases of these elements, in the same method. Most of those were relaxed by a learned potential and then loosely by DFT, which in a few left the potential's cell as it was.", "The states at the Fermi level are averaged over about 0.1 eV.", "The formation energy is relative to hcp Mg, tetragonal In and fcc Al.", "Our list of phases has no other structure of this formula, so none was compared."], "caution": "Some of these results are doubtful; see the notes after them.", "structure": {"cell": {"a": 4.395, "b": 4.398, "c": 13.347, "beta": 98.87}, "sites": [["Mg", "4i", 0.1476, 0, 0.2804], ["In", "4i", 0.4302, 0, 0.8891], ["Al", "4i", 0.2805, 0, 0.5661]], "relaxed_in": "r²SCAN", "before_relaxation": {"source": "a calculated one from the Alexandria database", "space_group": "C2/m", "cell": {"a": 4.59, "b": 4.522, "c": 12.598, "beta": 94.45}, "sites": [["Mg", "4i", 0.2108, 0, 0.282], ["In", "4i", 0.3088, 0, 0.8948], ["Al", "4i", 0.2626, 0, 0.5645]]}}, "values": {"formation_energy_eV_per_atom": -0.011, "energy_above_hull_meV_per_atom": 79, "cohesive_energy_eV_per_atom": 2.58, "band_gap_eV": 0.0, "states_at_fermi_level_per_eV_per_atom": 0.41, "unenhanced_sommerfeld_coefficient_mJ_per_K2_per_mol_of_atoms": 0.97, "density_g_per_cm3": 4.33, "volume_Å3_per_atom": 21.24, "magnetic_order": "none", "dimensions_of_bonding": 3, "is_polar": false, "nearest_neighbours_Å": {"Al–Al": 2.8, "In–In": 2.93, "Mg–Al": 2.99}, "neighbours": {"Mg": "4 Al at 2.99 Å, 4 Mg at 3.11 Å and 4 In (1 at 3.13 and 3 at 3.14 Å) [cuboctahedron]", "In": "5 In (1 at 2.93 and 4 at 3.11 Å) and 4 Mg (1 at 3.13 and 3 at 3.14 Å)", "Al": "8 Al (1 at 2.80, 3 at 2.81 and 4 at 3.11 Å) and 4 Mg at 2.99 Å [cuboctahedron]"}, "lowest_mixture_of_other_formulas": [{"formula": "MgIn", "space_group": "P4/mmm", "share_of_atoms": 0.667, "formation_energy_eV_per_atom": -0.136, "structure_is_from": "the Materials Project"}, {"formula": "Al", "share_of_atoms": 0.333}], "energy_above_that_mixture_meV_per_atom": 79}, "notes_on_the_results": {"notes": ["The crystal's relaxation moved far from the starting structure.", "No lower state came from starting with parallel or opposed spins."]}, "run_times": {"relaxation_and_ground_state": ["The learned potential PET-MAD, first guess at the structure, which DFT may not use (6 atoms): 10 s on 4 vCPUs (Intel Xeon).", "r²SCAN single point, 6 runs (6 atoms): from 8 s (256 k-points, light settings) to 16 s (256 k-points, spin-polarised, light settings) on 4 vCPUs (AMD EPYC), summing to 70 s.", "r²SCAN single point, 4 runs (12 atoms, 128 k-points, spin-polarised, light settings): 8 to 10 s each on 16 vCPUs (AMD EPYC), summing to 35 s.", "r²SCAN relaxation, 3 runs (6 atoms): from 11 s (324 k-points, 8 steps) to 18 s (726 k-points, 7 steps) on 16 vCPUs, summing to 46 s.", "r²SCAN single point with band energies (6 atoms, 400 k-points, bands at 514 k-points): 9 s on 16 vCPUs (AMD EPYC).", "Together these used 29 vCPU-minutes."]}}